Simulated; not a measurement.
{"formula": "Sr2Zn3Si", "space_group": "Fmmm", "property": "orbital make-up of the electronic states", "method": {"name": "r²SCAN, with Löwdin's projections of the states", "program": "our DFT code", "known_error": "In our tests on 61 crystals, our DFT code and VASP agreed within 0.05 eV on a centre and 1 point on a share nine times in ten, but another choice of orbitals often changes a share by 10 to 60% of itself, and typically moves a centre by 0.1 eV, or by 0.3 for an early metal's d and 0.7 for a metal's p."}, "notes": ["Our DFT code projects the states on free atoms' orbitals, made orthogonal by Löwdin's method, and our own script averages over energy, so counts and shares are approximate.", "A shell's centre is the mean energy of the middle 80% of its filled states, over all its element's atoms, and its marks are the means around their 10% and 90% points. Its count includes its share of the bonds, so a formally empty shell has one too.", "In our tests against measurement (in arXiv:1505.05245 and arXiv:2007.11150), r²SCAN put the d states of Zn and Cd 1.6 to 3.2 eV too high.", "Energies are from the Fermi level, and states are counted down to −17 eV. A shell may have gaps between its marks, so its centre is a mean and needn't be a level. Weight in a distant band can pull a mark far out, and the centre too.", "Densities of states are of both spins, and are converged to about 5%, except beside narrow peaks and in dips. Those at the Fermi level are averaged over about 0.1 eV, so beside a steep edge they take in its tail.", "The empty d shell of Sr is projected on for the shares, and not for the counts.", "The d shell of Sr is wide enough to take in part of the neighbours' states, so its weight at the Fermi level can be too high."], "caution": "Some of these results are doubtful; see the notes after them.", "structure": {"cell": {"a": 8.768, "b": 8.828, "c": 15.126}, "sites": [["Sr", "8f", 0.25, 0.25, 0.25], ["Sr", "8g", 0.2381, 0, 0], ["Zn", "8i", 0, 0, 0.1713], ["Zn", "16m", 0, 0.2417, 0.4162], ["Si", "8i", 0, 0, 0.3341]], "relaxed_in": "r²SCAN", "starting_structure": "a calculated one from the Alexandria database"}, "values": {"filled_shells": {"Zn 3d": {"electrons_per_atom": 10.0, "centre_eV": -7.38, "lower_mark_eV": -7.7, "upper_mark_eV": -7.0}, "Si 3p": {"electrons_per_atom": 4.2, "centre_eV": -2.0, "lower_mark_eV": -5.0, "upper_mark_eV": -0.5}}, "states_at_the_fermi_level_per_eV_per_atom": 0.39, "mean_states_per_eV_per_atom_in_ranges_from_the_fermi_level": {"−1.5 to 0 eV": 0.5, "−0.3 to 0 eV": 0.5, "0 to 0.3 eV": 0.47, "0 to 1.5 eV": 0.48}, "shares_at_the_fermi_level_percent": {"Sr 4d": 40, "Si 3p": 13, "Zn 3d": 1, "the rest": 45}, "states_at_the_fermi_level_per_eV_per_atom_of_its_element": {"Sr 4d": 0.47, "Zn 3d": 0.005, "Si 3p": 0.31}}, "ground_state": {"method": "r²SCAN", "program": "our DFT code", "energy_above_hull_meV_per_atom": 34, "magnetic_order": "none"}, "notes_on_the_results": {"notes": ["Within 1.5 eV of the Fermi level the density of states, per eV and atom and averaged over about 0.1 eV, is highest (0.83) at −1.25 eV. It stays above half of that from −1.88 to −1.02 eV, which reaches beyond those 1.5 eV. Within 1.5 eV of the Fermi level it is lowest (0.15) at −0.85 eV.", "The rest of the states lies in shells that aren't named, such as most elements' outer s, or in no orbital, as between the atoms. At the Fermi level it is so large that the named shells are a poor description. Most metals' empty p shells aren't projected on, so their neighbours' counts and shares take in part of that weight."]}, "run_times": {"this_property": ["Our DFT code, r²SCAN single point with density of states, 2 runs (12 atoms, 6×6×6 k-mesh, 12×12×12 k-mesh for the density of states): 37 to 42 s each on 16 vCPUs (AMD EPYC).", "Of these, the runs added for the analysis of the shells (methods run: r²SCAN) used 9.9 vCPU-minutes.", "Of these, the runs added for the analysis of the Fermi level (methods run: r²SCAN) used 11 vCPU-minutes.", "A calculation may also rest on runs that weren't added for it."]}}